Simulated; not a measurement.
{"material": "amorphous In₀.₈La₀.₂O₁.₅ on monolayer MoTe₂", "family": "amorphous insulators on monolayer channels", "design": {"channel": "MoTe2", "host": "In", "guest": "La", "share": 0.2, "nitrogen": 0}, "what": "one periodic stack of amorphous In₀.₈La₀.₂O₁.₅ and monolayer MoTe₂, with two interfaces", "formula": "In48La12Mo12H8O94Te24", "method": "A stack is periodic, with one perfect trigonal prismatic sheet of 12 formula units between the two faces of a film of the insulator. The film was melted and quenched alone by the learned potential PET-MAD, with every mass set to 25 u, and four hydrogens on each face, which extra anions balance (two H₂O in an oxide). Restraints kept it within 21 Å, the anions apart, and each hydrogen on an anion near its face. That potential, with D3's dispersion, laid the sheet on the film and set the stack's height. Then r²SCAN+rVV10 relaxed its atoms for up to about eight steps at Γ, and r²SCAN at one other k-point lined up the sheet and the film's middle by the potentials at their atoms. The insulator's edges are medians over 6 cells of the glass alone, which PET-MAD quenched and r²SCAN relaxed. They are from PBE0 with 1/ε∞ of exact exchange, in one snapshot of PET-MAD's zero-point and 300 K vibrations. The sheet is cut from the 2H crystal, as r²SCAN+rVV10 relaxes that. Its edges are the free sheet's in HSE06, each moved as spin–orbit coupling moves r²SCAN's. The code is our DFT code, but for the crystal, the spin–orbit shifts and the glass's ε∞, which are VASP's.", "check_against_measurements": {"summary": "This method failed its check, against 20 barriers for holes by photoemission on MoS₂ and WS₂ of one or more layers. A change of insulator was 1.31 eV off (root mean square), where 0.5 was allowed and predicting no change gives 1.28. The values were 1.0 eV off, and the worst, one each of TiO₂ and ZnO, 2.5 eV. Three changes of channel on silica were 0.95 eV off, against 0.57. Six conduction edges by internal photoemission were from 0.4 eV too low to 1.4 eV too high. These figures are from before hydrogen was tethered to the anions in the melt. The channel's gap, which the barrier for electrons subtracts, is unchecked, as are the density, the permittivity and the bonds.", "properties": {}}, "caveats": ["The barriers rest on the dipoles of the film's faces, which the potential and the assumed amount of hydrogen set, and the standard errors leave that out. The potential feels no long-range field, and nothing keeps a film unpolarised. So a stack's barriers are for the film's middle, between faces whose own can differ by 2 eV. An insulator that is grown on a sheet may meet it quite differently, and its screening of the sheet's gap isn't included.", "A stack has a gap if r²SCAN gives it over 0.3 eV at its one k-point. The others are averaged in, and the mean is unsound if they are the majority.", "By our own rule, a cell is partly crystallised if its cations' strongest Bragg peak is over half a perfect crystal's. Glassy ones have 0.15 to 0.4 of it, and some lie between.", "The hybrid's gaps of these glasses can miss those of real films by about 2 eV either way. Silica's is 9.9 eV against a measured 8.9 (Afanas'ev and Stesmans, 2000).", "The quick quench leaves defects in some films, such as molecules of water, or silicon with under four anions."], "this_stack": {"electron_barrier_ev": 0.132, "hole_barrier_ev": 1.669, "r2scan_gap_at_one_k_point_ev": 1.382}, "mean_of_all_stacks": {"electron_barrier_ev": 0.03, "hole_barrier_ev": 1.776, "percent_with_a_gap": 100.0}, "partly_crystallised": false, "strongest_bragg_peak_of_the_cations": 0.275, "closest_pair_across_without_hydrogen": {"atoms": "Te–O", "angstrom": 2.87}, "hydrogens_on_no_anion": 0, "oxygens_with_two_or_more_hydrogens": 0, "quench_ps": 15.6, "structure_from_learned_potential": {"lattice_angstrom": [[12.271, 0.0, 0.0], [-6.135, 10.627, 0.0], [0.0, 0.0, 26.151]], "sites_fractional": [["Mo", 0.1618, 0.6578, 0.0632], ["Te", 0.8291, 0.3254, 0.9938], ["Te", 0.8303, 0.3254, 0.1322], ["Mo", 0.3296, 0.9934, 0.0641], ["Te", 0.9956, 0.6588, 0.9946], ["Te", 0.9962, 0.6587, 0.1323], ["Mo", 0.1613, 0.1585, 0.0638], ["Te", 0.8306, 0.826, 0.9939], ["Te", 0.8289, 0.8247, 0.1321], ["Mo", 0.3269, 0.4916, 0.0627], ["Te", 0.9967, 0.1586, 0.9938], ["Te", 0.9963, 0.1594, 0.133], ["Mo", 0.4945, 0.8226, 0.0635], ["Te", 0.161, 0.4911, 0.9935], ["Te", 0.1608, 0.4907, 0.1318], ["Mo", 0.4952, 0.3246, 0.064], ["Te", 0.1627, 0.9923, 0.995], ["Te", 0.1616, 0.992, 0.1327], ["Mo", 0.6637, 0.6587, 0.0623], ["Te", 0.3288, 0.3259, 0.9958], ["Te", 0.3277, 0.3257, 0.1321], ["Mo", 0.8325, 0.9928, 0.0632], ["Te", 0.4954, 0.6578, 0.9939], ["Te", 0.4953, 0.6534, 0.1299], ["Mo", 0.6623, 0.1617, 0.063], ["Te", 0.3303, 0.8264, 0.9958], ["Te", 0.3276, 0.8238, 0.132], ["Mo", 0.8303, 0.4914, 0.0637], ["Te", 0.4942, 0.159, 0.9939], ["Te", 0.4958, 0.1594, 0.1327], ["Mo", 0.9958, 0.8256, 0.0637], ["Te", 0.6625, 0.49, 0.9952], ["Te", 0.6636, 0.4927, 0.1319], ["Mo", 0.9953, 0.3243, 0.0627], ["Te", 0.6631, 0.9921, 0.9949], ["Te", 0.6625, 0.9931, 0.1286], ["O", 0.7918, 0.7259, 0.5938], ["In", 0.8075, 0.1468, 0.8433], ["O", 0.6777, 0.6392, 0.4843], ["O", 0.4079, 0.4429, 0.7259], ["In", 0.2803, 0.2713, 0.5666], ["In", 0.1485, 0.0225, 0.3162], ["O", 0.31, 0.6134, 0.7237], ["La", 0.6027, 0.5069, 0.5766], ["O", 0.4011, 0.3264, 0.5017], ["O", 0.1363, 0.6237, 0.3667], ["O", 0.1018, 0.8021, 0.5702], ["In", 0.129, 0.8812, 0.7096], ["O", 0.6677, 0.4285, 0.6454], ["O", 0.4429, 0.1322, 0.4428], ["O", 0.2121, 0.8959, 0.4528], ["In", 0.2187, 0.8237, 0.379], ["O", 0.5189, 0.6178, 0.8078], ["O", 0.0716, 0.3076, 0.7489], ["O", 0.3228, 0.0363, 0.5922], ["O", 0.5887, 0.2072, 0.7136], ["O", 0.2738, 0.1901, 0.2752], ["O", 0.1813, 0.7498, 0.6904], ["In", 0.3606, 0.525, 0.6606], ["La", 0.1785, 0.3542, 0.2651], ["O", 0.6634, 0.8698, 0.3044], ["In", 0.302, 0.6034, 0.3809], ["O", 0.4985, 0.8968, 0.5632], ["O", 0.2499, 0.9962, 0.8687], ["O", 0.2283, 0.5117, 0.4536], ["In", 0.1021, 0.7335, 0.4965], ["In", 0.5761, 0.6184, 0.7291], ["La", 0.4433, 0.391, 0.8245], ["O", 0.841, 0.0831, 0.2486], ["O", 0.4092, 0.7182, 0.3206], ["O", 0.328, 0.6445, 0.6107], ["O", 0.9862, 0.3608, 0.2605], ["In", 0.4871, 0.1336, 0.3616], ["In", 0.6716, 0.7019, 0.4064], ["O", 0.6387, 0.1283, 0.2793], ["In", 0.8732, 0.9835, 0.3113], ["In", 0.8169, 0.5667, 0.4719], ["O", 0.3956, 0.4777, 0.2831], ["In", 0.0006, 0.9007, 0.4272], ["O", 0.8686, 0.4221, 0.7521], ["In", 0.1069, 0.2743, 0.8245], ["O", 0.647, 0.44, 0.7787], ["O", 0.2331, 0.2083, 0.793], ["In", 0.9338, 0.6852, 0.6075], ["O", 0.4557, 0.9234, 0.6795], ["O", 0.0474, 0.4713, 0.5744], ["In", 0.2245, 0.548, 0.5387], ["La", 0.4844, 0.2063, 0.641], ["In", 0.9024, 0.1675, 0.7154], ["O", 0.0662, 0.1536, 0.3137], ["In", 0.2932, 0.1597, 0.4536], ["O", 0.3118, 0.9985, 0.3359], ["O", 0.6485, 0.8166, 0.7329], ["O", 0.0102, 0.8666, 0.6503], ["O", 0.9509, 0.0933, 0.8375], ["O", 0.2229, 0.7652, 0.888], ["O", 0.0054, 0.2505, 0.4408], ["O", 0.753, 0.2885, 0.851], ["O", 0.7653, 0.0317, 0.6574], ["In", 0.0365, 0.4431, 0.4208], ["O", 0.1665, 0.338, 0.5374], ["O", 0.1369, 0.0783, 0.4026], ["In", 0.6334, 0.0695, 0.6929], ["O", 0.4689, 0.5718, 0.3987], ["In", 0.6523, 0.9735, 0.2418], ["In", 0.7602, 0.4381, 0.3633], ["O", 0.1774, 0.3867, 0.6557], ["O", 0.1606, 0.4161, 0.3524], ["O", 0.4263, 0.786, 0.8092], ["O", 0.8921, 0.3731, 0.3602], ["O", 0.2746, 0.4323, 0.8459], ["In", 0.8475, 0.2231, 0.3029], ["O", 0.9254, 0.6157, 0.8403], ["In", 0.0316, 0.5261, 0.3007], ["La", 0.3049, 0.8324, 0.61], ["O", 0.9813, 0.3201, 0.8604], ["O", 0.5555, 0.6442, 0.6426], ["La", 0.4312, 0.9554, 0.8597], ["O", 0.8797, 0.5607, 0.3014], ["In", 0.9412, 0.9502, 0.7941], ["O", 0.6408, 0.5222, 0.8773], ["O", 0.7493, 0.1267, 0.7623], ["O", 0.3234, 0.3175, 0.4017], ["La", 0.7959, 0.8595, 0.6651], ["O", 0.403, 0.3559, 0.6245], ["O", 0.8234, 0.5419, 0.5508], ["In", 0.5413, 0.8726, 0.3645], ["La", 0.8144, 0.3737, 0.5976], ["O", 0.9197, 0.3029, 0.6609], ["In", 0.531, 0.6718, 0.2836], ["O", 0.2678, 0.0714, 0.7104], ["O", 0.9267, 0.5561, 0.6591], ["O", 0.3586, 0.2455, 0.893], ["In", 0.6539, 0.2658, 0.7853], ["In", 0.0361, 0.3028, 0.6013], ["O", 0.2651, 0.7342, 0.5211], ["O", 0.5657, 0.3239, 0.342], ["In", 0.6225, 0.8221, 0.8123], ["In", 0.5139, 0.7364, 0.5781], ["La", 0.7729, 0.0697, 0.4399], ["O", 0.8904, 0.1688, 0.5522], ["O", 0.1283, 0.5853, 0.7993], ["In", 0.9358, 0.4478, 0.8281], ["O", 0.645, 0.1032, 0.5], ["In", 0.4709, 0.4301, 0.3452], ["O", 0.7056, 0.8755, 0.5672], ["O", 0.9621, 0.0314, 0.7216], ["In", 0.1355, 0.9878, 0.5892], ["O", 0.0613, 0.8369, 0.3608], ["O", 0.786, 0.8039, 0.8288], ["O", 0.2804, 0.8872, 0.7847], ["La", 0.0712, 0.5019, 0.7041], ["In", 0.696, 0.0451, 0.5752], ["In", 0.1241, 0.2431, 0.3842], ["O", 0.3677, 0.7987, 0.4084], ["O", 0.9018, 0.9763, 0.4773], ["In", 0.8026, 0.8093, 0.522], ["O", 0.421, 0.57, 0.5335], ["In", 0.5979, 0.2453, 0.4899], ["O", 0.5837, 0.0497, 0.389], ["O", 0.9441, 0.7705, 0.4857], ["O", 0.6326, 0.8499, 0.4276], ["O", 0.5097, 0.7874, 0.2228], ["O", 0.121, 0.1439, 0.6143], ["O", 0.846, 0.8525, 0.3758], ["In", 0.1128, 0.7507, 0.8236], ["In", 0.7659, 0.6258, 0.8169], ["O", 0.6485, 0.1576, 0.6182], ["O", 0.6467, 0.6218, 0.3238], ["O", 0.4763, 0.1402, 0.8173], ["In", 0.289, 0.0709, 0.7926], ["O", 0.7208, 0.3806, 0.442], ["In", 0.8788, 0.7246, 0.325], ["In", 0.7704, 0.4963, 0.7115], ["O", 0.6434, 0.9753, 0.8566], ["O", 0.8341, 0.1002, 0.358], ["In", 0.026, 0.1574, 0.5073], ["O", 0.9908, 0.5595, 0.4624], ["O", 0.7686, 0.6652, 0.73], ["O", 0.5951, 0.3128, 0.5588], ["O", 0.0561, 0.8718, 0.783], ["O", 0.2007, 0.5773, 0.2585], ["O", 0.967, 0.8952, 0.2798], ["In", 0.3511, 0.8009, 0.7354], ["O", 0.7916, 0.6094, 0.395], ["In", 0.3168, 0.5858, 0.8031], ["La", 0.4258, 0.9257, 0.4807], ["O", 0.165, 0.1001, 0.5166], ["La", 0.2057, 0.2338, 0.7031], ["In", 0.3813, 0.4672, 0.4649], ["H", 0.626, 0.1772, 0.2534], ["H", 0.3465, 0.1908, 0.261], ["H", 0.4233, 0.7684, 0.2258], ["H", 0.2721, 0.6413, 0.2778], ["H", 0.6716, 0.4682, 0.8894], ["H", 0.2123, 0.6827, 0.8931], ["H", 0.2795, 0.0775, 0.8861], ["H", 0.2816, 0.2442, 0.9014]]}, "structure_after_r2scan": {"lattice_angstrom": [[12.271, 0.0, 0.0], [-6.135, 10.627, 0.0], [0.0, 0.0, 26.151]], "sites_fractional": [["Mo", 0.2005, 0.6996, 0.0635], ["Te", 0.8679, 0.3507, 0.9917], ["Te", 0.8677, 0.3502, 0.1366], ["Mo", 0.384, 0.0198, 0.0638], ["Te", 0.0341, 0.6844, 0.9921], ["Te", 0.0362, 0.6847, 0.1365], ["Mo", 0.2017, 0.2012, 0.0642], ["Te", 0.8716, 0.853, 0.9914], ["Te", 0.8676, 0.8486, 0.1362], ["Mo", 0.3824, 0.518, 0.0637], ["Te", 0.0353, 0.1843, 0.9917], ["Te", 0.0359, 0.185, 0.1366], ["Mo", 0.5182, 0.8335, 0.0633], ["Te", 0.1992, 0.5165, 0.0006], ["Te", 0.1996, 0.5156, 0.1262], ["Mo", 0.5188, 0.3356, 0.0638], ["Te", 0.2011, 0.0191, 0.0015], ["Te", 0.2022, 0.0191, 0.1272], ["Mo", 0.7042, 0.7008, 0.0623], ["Te", 0.3686, 0.3538, 0.9924], ["Te", 0.3679, 0.3524, 0.1358], ["Mo", 0.8869, 0.0176, 0.0647], ["Te", 0.5346, 0.6832, 0.9908], ["Te", 0.5377, 0.6822, 0.1331], ["Mo", 0.7011, 0.2013, 0.0641], ["Te", 0.3692, 0.8525, 0.9926], ["Te", 0.3675, 0.8514, 0.1342], ["Mo", 0.8857, 0.5171, 0.0647], ["Te", 0.5351, 0.1858, 0.9912], ["Te", 0.5344, 0.1855, 0.1357], ["Mo", 0.0202, 0.8359, 0.0645], ["Te", 0.7045, 0.5171, 0.002], ["Te", 0.7025, 0.5185, 0.1264], ["Mo", 0.0168, 0.3329, 0.064], ["Te", 0.7038, 0.0185, 0.0013], ["Te", 0.6984, 0.0153, 0.1236], ["O", 0.7837, 0.7215, 0.5934], ["In", 0.7969, 0.1365, 0.8441], ["O", 0.6682, 0.637, 0.4824], ["O", 0.3965, 0.4312, 0.7255], ["In", 0.2712, 0.262, 0.5649], ["In", 0.1479, 0.0222, 0.3185], ["O", 0.2998, 0.6038, 0.7234], ["La", 0.5941, 0.5017, 0.5765], ["O", 0.3914, 0.3172, 0.4994], ["O", 0.1291, 0.6197, 0.3682], ["O", 0.0914, 0.7948, 0.5713], ["In", 0.1196, 0.8722, 0.71], ["O", 0.6574, 0.4234, 0.6451], ["O", 0.4314, 0.1244, 0.4404], ["O", 0.2041, 0.8918, 0.4535], ["In", 0.2069, 0.8174, 0.38], ["O", 0.5072, 0.6051, 0.808], ["O", 0.0603, 0.2975, 0.7503], ["O", 0.3119, 0.03, 0.5925], ["O", 0.5866, 0.2084, 0.7129], ["O", 0.317, 0.2105, 0.2959], ["O", 0.1719, 0.7414, 0.6889], ["In", 0.3511, 0.5173, 0.6606], ["La", 0.1676, 0.3662, 0.2633], ["O", 0.6629, 0.8811, 0.3017], ["In", 0.2964, 0.5992, 0.38], ["O", 0.4884, 0.8903, 0.5622], ["O", 0.2296, 0.9712, 0.8681], ["O", 0.2228, 0.5106, 0.4527], ["In", 0.0911, 0.7291, 0.4974], ["In", 0.5668, 0.6047, 0.7302], ["La", 0.4329, 0.3798, 0.8278], ["O", 0.8438, 0.091, 0.2489], ["O", 0.4039, 0.7113, 0.3196], ["O", 0.3184, 0.6369, 0.61], ["O", 0.9758, 0.3646, 0.261], ["In", 0.4785, 0.1303, 0.36], ["In", 0.6612, 0.696, 0.4025], ["O", 0.6385, 0.1336, 0.2725], ["In", 0.8748, 0.9869, 0.3076], ["In", 0.8064, 0.5649, 0.4717], ["O", 0.3881, 0.4788, 0.2804], ["In", 0.9847, 0.8926, 0.4259], ["O", 0.8579, 0.4134, 0.7542], ["In", 0.096, 0.2641, 0.826], ["O", 0.6348, 0.4302, 0.7807], ["O", 0.2213, 0.1975, 0.7948], ["In", 0.923, 0.6777, 0.6093], ["O", 0.4461, 0.9177, 0.6794], ["O", 0.0372, 0.4619, 0.5736], ["In", 0.2152, 0.5402, 0.5382], ["La", 0.4746, 0.2013, 0.6407], ["In", 0.891, 0.1583, 0.7163], ["O", 0.0788, 0.1555, 0.3065], ["In", 0.2781, 0.1501, 0.4516], ["O", 0.3037, 0.9883, 0.3358], ["O", 0.6369, 0.8027, 0.7334], ["O", 0.9993, 0.8589, 0.6514], ["O", 0.939, 0.0823, 0.8374], ["O", 0.2218, 0.7503, 0.8879], ["O", 0.9951, 0.2513, 0.4428], ["O", 0.7423, 0.2773, 0.8523], ["O", 0.7544, 0.024, 0.6574], ["In", 0.029, 0.442, 0.4209], ["O", 0.1585, 0.3315, 0.5374], ["O", 0.1204, 0.0698, 0.4008], ["In", 0.6244, 0.0657, 0.6922], ["O", 0.4607, 0.5574, 0.3944], ["In", 0.6557, 0.9785, 0.2358], ["In", 0.7495, 0.4396, 0.3632], ["O", 0.1671, 0.3794, 0.6566], ["O", 0.1478, 0.4116, 0.3516], ["O", 0.4186, 0.7762, 0.8078], ["O", 0.8805, 0.3724, 0.3603], ["O", 0.2647, 0.4232, 0.8465], ["In", 0.8372, 0.2229, 0.3036], ["O", 0.9178, 0.6073, 0.8429], ["In", 0.0199, 0.5276, 0.3025], ["La", 0.2949, 0.825, 0.6101], ["O", 0.9714, 0.3104, 0.8619], ["O", 0.5451, 0.6348, 0.6418], ["La", 0.4246, 0.9443, 0.8577], ["O", 0.8692, 0.56, 0.3006], ["In", 0.9299, 0.9388, 0.7944], ["O", 0.6269, 0.5161, 0.8798], ["O", 0.7362, 0.1166, 0.763], ["O", 0.2974, 0.3063, 0.4025], ["La", 0.7834, 0.8506, 0.6657], ["O", 0.3926, 0.3483, 0.6232], ["O", 0.8136, 0.5371, 0.5508], ["In", 0.5329, 0.8728, 0.36], ["La", 0.8056, 0.3674, 0.5972], ["O", 0.9092, 0.294, 0.6614], ["In", 0.5306, 0.6727, 0.2816], ["O", 0.2571, 0.0636, 0.711], ["O", 0.9147, 0.5449, 0.6596], ["O", 0.3435, 0.227, 0.8955], ["In", 0.6441, 0.2563, 0.7865], ["In", 0.0274, 0.2945, 0.6021], ["O", 0.2541, 0.7273, 0.5208], ["O", 0.5579, 0.3216, 0.3429], ["In", 0.6125, 0.8093, 0.8129], ["In", 0.5034, 0.7284, 0.5774], ["La", 0.7634, 0.064, 0.4365], ["O", 0.8802, 0.1627, 0.5528], ["O", 0.1186, 0.576, 0.7996], ["In", 0.9263, 0.4386, 0.8302], ["O", 0.635, 0.0971, 0.4968], ["In", 0.4316, 0.3953, 0.3409], ["O", 0.6943, 0.8682, 0.5671], ["O", 0.9503, 0.022, 0.7223], ["In", 0.1234, 0.9796, 0.5899], ["O", 0.0504, 0.8299, 0.3609], ["O", 0.7756, 0.7918, 0.8292], ["O", 0.2697, 0.876, 0.7836], ["La", 0.0599, 0.4923, 0.7055], ["In", 0.6864, 0.0383, 0.5745], ["In", 0.0939, 0.2288, 0.3807], ["O", 0.3633, 0.8002, 0.4057], ["O", 0.8884, 0.9724, 0.4764], ["In", 0.7924, 0.8048, 0.5216], ["O", 0.4124, 0.5639, 0.5313], ["In", 0.5852, 0.24, 0.4884], ["O", 0.5939, 0.0591, 0.3793], ["O", 0.9356, 0.7684, 0.4862], ["O", 0.6218, 0.8459, 0.4232], ["O", 0.4999, 0.7914, 0.2239], ["O", 0.1118, 0.1377, 0.6142], ["O", 0.8384, 0.8554, 0.3735], ["In", 0.1057, 0.7429, 0.826], ["In", 0.7563, 0.6136, 0.8191], ["O", 0.6383, 0.1509, 0.6171], ["O", 0.6571, 0.637, 0.3181], ["O", 0.4637, 0.1294, 0.8165], ["In", 0.2742, 0.0583, 0.7941], ["O", 0.7072, 0.3795, 0.4417], ["In", 0.8683, 0.7253, 0.3221], ["In", 0.7573, 0.4831, 0.7125], ["O", 0.6336, 0.9628, 0.8577], ["O", 0.8701, 0.1202, 0.3586], ["In", 0.0153, 0.1528, 0.5068], ["O", 0.9799, 0.5561, 0.462], ["O", 0.7597, 0.6537, 0.7309], ["O", 0.5846, 0.3051, 0.5584], ["O", 0.0471, 0.863, 0.7835], ["O", 0.1892, 0.5834, 0.2602], ["O", 0.9696, 0.8979, 0.2782], ["In", 0.3415, 0.7912, 0.7346], ["O", 0.7856, 0.6119, 0.3947], ["In", 0.3063, 0.5755, 0.8028], ["La", 0.4154, 0.9168, 0.4806], ["O", 0.1524, 0.0918, 0.5157], ["La", 0.196, 0.2263, 0.7045], ["In", 0.3717, 0.4594, 0.4627], ["H", 0.631, 0.187, 0.247], ["H", 0.3745, 0.2041, 0.2724], ["H", 0.4213, 0.7815, 0.2366], ["H", 0.2635, 0.6465, 0.2785], ["H", 0.659, 0.4708, 0.8988], ["H", 0.2129, 0.6676, 0.89], ["H", 0.2513, 0.0438, 0.8899], ["H", 0.2624, 0.2191, 0.9018]]}, "definitions": "The barrier for holes is the channel's valence edge less the insulator's, and that for electrons is the insulator's conduction edge less the channel's. By our own rule, the glass's valence edge passes over one filled level for every 20 anions, which in oxides usually puts it 0.2 to 0.7 eV under the highest, and with nitrogen can put it further. Its conduction edge passes over up to as many empty levels that are spread over fewer than ten atoms.", "run_times": ["r²SCAN and HSE06 on the channel in our DFT code, 2 runs (3 to 12 atoms): 17 to 235 s each on 16 vCPUs (AMD EPYC, Intel Xeon).", "melt, quench and vibrations of the glass with PET-MAD, 6 runs (110 atoms): 834 to 1,153 s each on 4 vCPUs (Intel Xeon).", "r²SCAN relaxation of the glass in our DFT code, 6 runs (110 atoms): 163 to 472 s each on 16 vCPUs (AMD EPYC, Intel Xeon).", "levels of the glass in our DFT code, once with HSE06 and twice with dielectric-dependent PBE0, 6 runs (110 atoms): 335 to 518 s each on 16 vCPUs (AMD EPYC).", "melt and quench of the film with PET-MAD, 16 runs (162 atoms): 1,438 to 3,337 s each on 4 vCPUs (AMD EPYC, Intel Xeon).", "relaxation of the sheet on the film with PET-MAD and D3, 16 runs (198 atoms): 345 to 1,039 s each on 4 vCPUs (AMD EPYC, Intel Xeon).", "r²SCAN+rVV10 relaxation of the stack in our DFT code, 16 runs (198 atoms): 108 to 291 s each on 16 vCPUs (AMD EPYC, Intel Xeon)."]}